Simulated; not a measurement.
{"formula": "Ag3BiSe3", "space_group": "R-3", "property": "effective masses", "method": {"name": "r²SCAN+rVV10 without spin–orbit coupling or phonons, as the bare bands' conductivity masses, averaged over each edge's carriers at 300 K", "program": "The DFT code and BoltzTraP2 26.3.1", "known_error": "Without spin–orbit coupling, masses in compounds of Tl, Pb, Bi, Po or At can be far off, and in our tests on two lead chalcogenides were about four times the measured ones or more."}, "notes": ["A carrier's mass is the harmonic mean over directions.", "The distance to the next band is the least at one k-point, among the states within 0.1 eV of the edge.", "Spin–orbit coupling on its heavy atoms can change the masses markedly.", "Coordinates of k are in the reciprocal axes of the conventional cell.", "The remaining notes are on the crystal's structure and ground state.", "r²SCAN+rVV10 puts Cu's and Ag's filled d levels too high, so such a compound's gap is typically 0.6 to 1.1 eV too narrow, and can close.", "With spin–orbit coupling a gap in r²SCAN+rVV10 is usually too narrow, so it needn't be nearer the real one than the gap without."], "caution": "Some of these results are doubtful; see the notes after them.", "structure": {"cell": {"a": 7.379, "c": 21.34}, "sites": [["Ag", "18f", 0.0136, 0.3681, 0.3679], ["Bi", "6c", 0, 0, 0.1676], ["Se", "18f", -0.0119, 0.333, 0.9066]], "relaxed_in": "r²SCAN+rVV10", "starting_structure": "a calculated one from the Alexandria database"}, "values": {"electron_mass_mₑ": 0.28, "electron_masses_by_direction_mₑ": {"in the ab plane": 0.27, "along c": 0.31}, "electron_density_of_states_mass_mₑ": 1.0, "effective_density_of_conduction_states_at_300_K_per_cm3": 2.5e+19, "conduction_bottom_at": "near k = (0.21, 0.16, 0.18)", "distance_to_the_next_conduction_band_eV": 0.44, "hole_mass_mₑ": 0.74, "hole_masses_by_direction_mₑ": {"in the ab plane": 0.76, "along c": 0.69}, "hole_density_of_states_mass_mₑ": 2.6, "effective_density_of_valence_states_at_300_K_per_cm3": 1.1e+20, "valence_top_at": "near k = (0, 0.19, 0.67)", "distance_to_the_next_valence_band_eV": 0.07}, "ground_state": {"method": "r²SCAN+rVV10", "program": "dft", "energy_above_hull_meV_per_atom": 55, "magnetic_order": "none"}, "notes_on_the_results": {"notes": ["HSE06 puts the conduction bottom near k = (0, 0, 0.6), so the electrons' masses may differ from these.", "The remaining notes are on the crystal's structure and ground state.", "Another structure of this formula, one built by analogy in space group R3c, lies 9 meV per atom below the crystal."]}, "run_times": {"this_property": ["r²SCAN+rVV10 single point with band energies, 6 runs (14 atoms, 3×3×3 k-mesh): from 9 s (bands at 35 k-points) to 37 s (bands at 320 k-points) on 16 vCPUs (AMD EPYC), summing to 2.4 min.", "r²SCAN+rVV10 single point with band energies (14 atoms, 3×3×3 k-mesh, bands at 2 k-points): 10 s on 4 vCPUs (AMD EPYC).", "BoltzTraP2, band interpolation and Boltzmann transport (14 atoms, 6 bands, 782 irreducible k-points): 40 s on 4 vCPUs (AMD EPYC).", "Together these used 41 vCPU-minutes."]}}